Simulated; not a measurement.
{"film": "Ir", "face": "Ir(111)", "precursor": "Ir(C2H4)2(acac)", "co_reactants": ["N2O"], "abbreviations": {"Hacac": "acetylacetone (enol), C5H8O2", "acac": "acetylacetonate, C5H7O2"}, "about": "A calculated cycle of thermal atomic layer deposition (ALD), in growth on one face of the film itself, so it says nothing of nucleation on another material. Its values are calculated, and use a measurement only where they say so. The precursor and the process may never have been tried, and volatility wasn't calculated. * marks an adsorbed species, (g) a gas and (s) a solid. Formulas show which atoms are joined, and no multiple bonds.", "caveat": "In rev-vdW-DF2's tests of this slab with Cl, CO and an adatom, a finer k-mesh than the energies' moved an energy of adsorption by up to 0.02 eV (1.0%), a wider cell (where the site was the same) by 0.05 eV (2.3%), and more held layers by 0.06 eV (2.9%), where the percentages are of those energies' mean size.", "series": ["Thermal ALD on Ir(111) with N2O, in which the metal's precursor changes", "Thermal ALD on Ir(111) from Ir(C2H4)2(acac), in which the co-reactant changes", "Thermal ALD from Ir(C2H4)2(acac) and N2O, in which the film or its face changes"], "conditions": "Ir(C2H4)2(acac) at 10 Pa for 2 s, then N2O at 100 Pa for 10 s, each followed by 5 s in vacuum.", "method": {"slab": "The slab was cut from the crystal at rev-vdW-DF2's lattice (a = 3.859 Å), and is 11.1 Å thick, with its lowest 67% of atoms held.", "dft": "Plane-wave PAW DFT in our DFT code. Each adsorbed fragment and each step was calculated alone on a slab about 11 to 14 Å wide. Learned potentials proposed poses and paths, and rev-vdW-DF2 gave the structures and the adsorbates' harmonic vibrations. r²SCAN+rVV10, optB88-vdW and RPBE are single points on those. optB88-vdW is close kin to rev-vdW-DF2, so their agreement shows little. RPBE has no dispersion, and can leave a molecule unbound on those structures, which acts as a false barrier to its landing, so its kinetics means little for bulky precursors.", "network": "The steps were listed by rule: the loss of each ligand, the scissions of small fragments, chosen transfers of H and of ligands, and the ways to volatile products. A step outside that list may be faster. A metal complex or silane that any of our cycles doses is taken only in the pose in which it lands, even where a step makes it on the face. Some have a form that is lower by 0.2 to about 2 eV, so such a step can be far too slow. A larger ligand breaks down only by the one or two routes that a rough search with the learned potential PET-MAD found easiest, and takes H in one order. That choice matters: for one Ru precursor, adding other cycles' carbon fragments cut the growth 7 to 600 times, and the precursor's own deposition thousands of times.", "rates": "Harmonic transition-state theory, on the adsorbates' own modes less a saddle's lowest, with those under 50 cm⁻¹ raised to that, and ideal gases with their full entropy. There's no tunnelling, and equivalent paths count once. Diffusion and a molecule's landing in its adsorbed state are assumed to have no barrier. An atom joins or leaves a solid, with no barrier, as a bare adatom. On a flat face a lone one usually lies well above the solid, so the last ligand may leave more easily at a real step or island. A metal atom can also do so with one of the face's O, as at a kink, and in a further run with one halogen. Either can give etching, which may or may not be real. Where DFT's layers of a compound film's own elements, or of Al or Zn, gather into islands, atoms also pass straight between those and the solids, which can speed etching as well as growth, though a step's values are a lone adatom's. Other atoms first have to leave theirs.", "simulation": "Our own mean-field rate equations, with 15 sites a nm² and nothing fitted to measurements, ran from the clean face for up to 100 cycles. Residues can go on building up for thousands, so even a growth that isn't marked as still changing may later fall, or stop. By-products never return, one with a metal, Si or B but no C or H leaves no faster than its vapour pressure in that functional allows (where it isn't also a reactant, and the calculated solids and 100 Pa of O2 can make it up; RPBE's is often many powers of ten above the others', and can give false etching), and the face keeps its structure. In a cycle, residues stay on top and block the face, and a solid that their chemical potentials favour is only noted. The precursor was also run by itself, on the steps that all its cycles on this face share, and once more with its metal's carbides, nitrides, oxides and phosphides free to grow and one atomic layer of the film within reach. Any carbon of its own can also become graphite, with no barrier, in a third such run, and in no other. In those three its own O, and its N except on a nitride, are crowded as its other fragments are. No other solid has a surface of its own, so the model can miss the growth of an oxide that ends a real window. The cycles ended sooner only where they repeated exactly, or were very slow to integrate. Any others are marked as still changing if their deposit varied by over 5% plus 0.005 atoms a nm² in the last 30, unless they swing. A swing's mean can depend on the time steps. Bare foreign adatoms that are under 1e-20 a site name no solid, unless the face also holds islands of them, or bare carbon chains.", "crowding": "A fragment's binding weakens as in DFT's layers of it, or of one with the same two or more atoms other than H, and steeply beyond the densest, which a small cell can make too sharp for a large ligand. Any other, and NH3, is raised by the layer's spreading pressure times its van der Waals footprint, and if it's volatile by at most its binding. Any attraction in DFT's layers is left out, unless single atoms gather into islands. A gas with a calculated vapour pressure counts as volatile above 1e-4 Pa, a sharp switch that can itself start or stop the growth. Only this cycle's own layers lend their curves, so another cycle on this face may crowd the same fragment differently. A molecule that may lie on top of the layer takes almost no room, so one that evaporates slowly can pile up past a layer. A metal complex's saddle is raised as its reactants are, and any other by the mean of its two sides. There are no hydrogen bonds between unlike species, so NH3 and H2O are hindered too much. In 5678 of our rev-vdW-DF2 calculations of a fragment or a saddle in a layer of another, made after this rule was chosen, the mean rise was 0.52 eV, and 0.80 eV by this rule, whose mean error was 0.50 eV (77% of the rises' mean size). 40% of those layers were of O, CO, Cl or F, and 75% on pure metals. A full layer can jam, since a step's products need their whole size in it, which can give a false lack of growth. Growth can be very sensitive to those sizes: making one residue 7% smaller cut one cycle's a hundredfold, and giving fragments that differ only in H their own sizes, in place of one, moved some onsets by over 200 K, in several functionals alike. The model also assumes that H crowds only H, that bare metal atoms crowd only each other, that a co-reactant's own O, N, halogen, Si, B, Al or Zn species crowd only each other (but for O beside a halide or oxide precursor), and that all the rest crowd each other. In DFT's layers those groups do crowd each other. The assumption stands in for a real layer's defects and for reactions on top of it, so the groups' amounts can add up to more than a real face holds. One further run has a single group. Where a layer was calculated in two cells, and its lone fragment binds more strongly in the wider one than in the narrower, that gain is left out, as is any smaller repulsion."}, "checks_against_measurements": ["This model missed our pass mark against published processes (70% of each outcome right, and temperatures within 50 K, better than guessing their median and 75% in order). So did an earlier version, whose cases guided its changes. It ran at its own doses, on flat faces, and is fitted to no case, but wasn't built blind to any. Growth counted, self-limited or not, at any temperature that the paper tried, unless one foreign solid stayed favoured. The figures are rev-vdW-DF2's. Its new cases are too few for a pass. Of 6 processes that grew the metal, it grew it in 3, but all of those are just old cases with one more dose. In 6 that grew an oxide or a nitride, it grew no metal, but nothing else either. For 7 precursors, its temperatures of decomposition were a mean 219 K from the published ones (42% of the absolute temperature; +162 K with its sign), or 120 K (23%; +40 K) if their carbon can become graphite, against 85 K for guessing their median. Many of the published ones are only upper bounds, and one is disputed. On the old cases, which are no test of the changes, it grew the metal in 19 of the 24 that did (RPBE in 4, and rev-vdW-DF2 in 2 if every adsorbate crowds every other), and wrongly in 3 of the 11 that didn't. It was off by 78 K (16%; +58 K) in 18 lowest reported temperatures of growth, against 47 K for guessing, and by 267 K (50%; +255 K) in 8 of decomposition, or 126 K (24%; +37 K) with graphite, against 86 K. Temperatures outside 50 to 650 °C count as those ends, and without graphite 9 of the 15 precursors didn't decompose below 650 °C. Most of the processes that grew the metal burn the ligands of Ru, Rh or Ir, and none confirms the model's growth from a chloride, or of a silicide or an aluminide.", "Against the tabulated enthalpies of 26 whole reactions of 12 precursors (halides, carbonyls and RuO₄), for each molecule of precursor, the mean absolute error was 1.57 eV (47% of the mean size) in rev-vdW-DF2, 1.59 (47%) in r²SCAN+rVV10, 1.94 (57%) in optB88-vdW and 1.76 (52%) in RPBE. Every one was too far uphill in every method, so the methods' spread doesn't show this error. VASP repeated three of them in all but RPBE, and was a further 0.05 to 0.36 eV uphill (2% to 13% of the error). In rev-vdW-DF2, 93 differences between them of over 0.3 eV (5.1 on average) were 15% off, and 95% had the right sign. So rev-vdW-DF2 missed our pass mark (0.5 eV and 15%). For 3 that burn two precursors' ligands, the mean absolute error was 5.53 eV (8.9% of the mean size) in rev-vdW-DF2, 4.46 (7.1%) in r²SCAN+rVV10, 5.67 (9.1%) in optB88-vdW and 4.88 (7.8%) in RPBE. So rev-vdW-DF2 missed our pass mark (the same).", "Against 15 barriers of small molecules on Ru, Rh, Ir and NiAl, derived from measurements (three are those of functionals that match molecular beams, one of them RPBE), the mean absolute error was 0.41 eV (46% of the mean size) in rev-vdW-DF2, 0.50 (55%) in r²SCAN+rVV10, 0.35 (39%) in optB88-vdW and 0.16 (18%) in RPBE. On average rev-vdW-DF2 put the 7 from the gas 0.56 eV (77%) too low, the 5 splittings on the surface 0.29 eV (31%) too low and the 3 recombinations 0.28 eV (22%) too high. In rev-vdW-DF2, 29 differences between them of over 0.2 eV (0.87 on average) were 58% off, and 86% had the right sign. So rev-vdW-DF2 missed our pass mark (0.2 eV and 25%, with differences under 50% off and 85% right in sign). RPBE met it. Trends between faces are barely tested. No measured case had a halogen, a precursor or a large ligand, or was on Mo or a silicide.", "Against 9 binding energies of H, O and small molecules on Ru, Rh and Ir, derived from measurements, the mean absolute error was 0.33 eV (29% of the mean size) in rev-vdW-DF2, 0.49 (43%) in r²SCAN+rVV10, 0.33 (29%) in optB88-vdW and 0.29 (25%) in RPBE. In rev-vdW-DF2, all of them were too strong. RPBE's error is mostly that of NH₃ and two alkanes, which it binds too weakly or not at all. In rev-vdW-DF2, 7 differences between them of over 0.2 eV (0.61 on average) were 25% off, and 100% had the right sign. So rev-vdW-DF2 missed our pass mark (0.2 eV and 25%, with differences under 50% off and 85% right in sign). Trends between faces are barely tested. No measured case had a halogen, a precursor or a large ligand, or was on Mo or a compound."], "this_network": {"fragments": 70, "steps": {"with a saddle": 127, "with no saddle on their lowest proposed path": 2, "with an estimated top": 3, "left out for want of a value": 2}, "layers": 18, "left_out": ["Ir(C2H4)2(acac)* + O* → Ir(C2H4)2* + CH3C(O)2CHC(CH3)O*", "CH3CH* + O* → CH3C* + OH*"]}, "how_steps_are_given": "Each functional's list is the reaction energy and the barrier (electronic, in eV), and log10 of the rate constant per second at 200, 300 and 400 °C. All are for the bare face, and count from reactants that lie apart, so crowding changes them. A rate is the constant times each reactant's coverage, and a landing's is for one site at its dose's pressure. The bonds and the prefactor are rev-vdW-DF2's, and the prefactor goes with the electronic barrier at 300 °C. The lists of fastest steps rank only scissions, chosen transfers and desorption, and not additions or most other reverse steps, which may be faster.", "cycle": {"simulation": "rev-vdW-DF2's at 300 °C", "outcome": "self-limited growth", "its last cycle's balance for each Ir atom, to two figures, without traces but with side reactions, which an endless supply of gas can make huge": "Ir(C2H4)2(acac)(g) + 13 N2O(g) → Ir(s) + 0.088 Hacac(g) + C2H4(g) + 5.7 CO2(g) + 0.77 CO(g) + 2.3 H2(g) + 13 N2(g) + 2.8 H2O(g)", "route": "One closed route along that cycle's net flows, for one unit of Ir. Others run beside it, so its net reaction needn't be the balance.", "net": {"reaction": "Ir(C2H4)2(acac)(g) + 23/2 N2O(g) → Ir(s) + 2 C2H4(g) + 5 CO2(g) + 23/2 N2(g) + 7/2 H2O(g)", "electronic energy, and free energy at 200, 300 and 400 °C with each gas at 1 bar, in eV": {"rev-vdW-DF2": [-26.96, -34.44, -35.85, -37.28], "r²SCAN+rVV10": [-28.09, -35.57, -36.98, -38.41], "optB88-vdW": [-27.85, -35.32, -36.74, -38.17], "RPBE": [-28.42, -35.89, -37.3, -38.73]}, "agreement": "The functionals agree on the sign at 300 °C, where they differ by up to 1.45 eV, or 4% of its mean size.", "by_other_methods": {"about": "Enthalpy at 298 K, partly from measurement. The gases and the solid's free atoms are in each method, in Gaussians, with rev-vdW-DF2's vibrations. The atoms condense by their elements' measured enthalpies of sublimation (CRC Handbook, 2000), and a compound forms from its elements in rev-vdW-DF2. It has no spin–orbit coupling, whose lowering of a heavy atom would put deposition further downhill. No rate or simulation uses it. Against the tabulated enthalpies of 12 reductions of gaseous halides and oxides by H₂, the mean absolute error was 0.46 eV (20% of the mean size) in ωB97M-V, 0.55 (23%) in ωB97M(2) and 0.35 (15%) in CCSD(T). So ωB97M-V missed our pass mark (0.5 eV and 15%). On the 26 reactions by which the slabs' methods were checked, the mean absolute error was 0.72 eV (21% of the mean size) in ωB97M-V, 0.85 (25%) in ωB97M(2) and 0.32 (9.4%) in CCSD(T). On the 3 that burn ligands, the mean absolute error was 1.68 eV (2.7% of the mean size) in ωB97M-V, 1.68 (2.7%) in ωB97M(2) and 0.32 (2.1%) in CCSD(T) (on the 1 that gave a value). No scored case had Rh or Ir.", "enthalpy_at_25_°C_eV": {"CCSD(T)": -35.7, "ωB97M-V": -35.69, "ωB97M(2)": -34.65}}}, "doses": [{"dose": "Ir(C2H4)2(acac)", "sum": "Ir(C2H4)2(acac)(g) + 4 O* → Ir(s) + 2 C2H4(g) + 2 CO2(g) + 2 H2O(g) + 3 CH*", "steps": [{"step": "Ir(C2H4)2(acac)(g) → Ir(C2H4)2(acac)*", "rev-vdW-DF2": [-2.49, 0.0, 3.6, 3.6, 3.6], "r²SCAN+rVV10": [-3.06, 0.0, 3.6, 3.6, 3.6], "optB88-vdW": [-2.48, 0.0, 3.6, 3.6, 3.6], "RPBE": [0.33, 0.33, -7.3, -6.5, -6.0]}, {"step": "Ir(C2H4)2(acac)* → Ir(C2H4)2* + acac*", "note": "Its top is the highest of several saddles.", "rev-vdW-DF2": [-0.51, 0.44, 8.9, 9.6, 10.2], "r²SCAN+rVV10": [-0.61, 0.47, 8.6, 9.4, 10.0], "optB88-vdW": [-0.42, 0.46, 8.7, 9.5, 10.1], "RPBE": [-0.75, 0.32, 10.2, 10.7, 11.1], "bonds_at_the_saddle": "Ir–O 2.61 Å", "log10_prefactor": 13.5}, {"step": "acac* → CH3C(CH)O* + CH3CO*", "rev-vdW-DF2": [-0.71, 0.39, 9.1, 9.8, 10.3], "r²SCAN+rVV10": [-0.8, 0.41, 9.0, 9.7, 10.2], "optB88-vdW": [-0.7, 0.37, 9.3, 10.0, 10.4], "RPBE": [-0.94, 0.36, 9.5, 10.1, 10.6], "bonds_at_the_saddle": "C–C 2.10 Å", "log10_prefactor": 13.2}, {"step": "Ir(C2H4)2* → Ir(C2H4)* + C2H4*", "rev-vdW-DF2": [-0.24, 0.26, 10.0, 10.4, 10.7], "r²SCAN+rVV10": [-0.21, 0.28, 9.7, 10.2, 10.5], "optB88-vdW": [-0.24, 0.27, 9.8, 10.3, 10.6], "RPBE": [-0.31, 0.32, 9.4, 9.9, 10.2], "bonds_at_the_saddle": "Ir–C 2.86 Å", "log10_prefactor": 12.7}, {"step": "CH3C(CH)O* → CH3CO* + CH*", "rev-vdW-DF2": [-0.5, 0.61, 6.7, 7.7, 8.4], "r²SCAN+rVV10": [-0.59, 0.6, 6.7, 7.8, 8.5], "optB88-vdW": [-0.45, 0.69, 5.8, 7.0, 7.8], "RPBE": [-0.42, 0.76, 5.1, 6.4, 7.3], "bonds_at_the_saddle": "C–C 1.77 Å", "log10_prefactor": 13.1}, {"step": "Ir(C2H4)* → Ir* + C2H4*", "rev-vdW-DF2": [0.68, 1.09, 0.6, 2.5, 3.9], "r²SCAN+rVV10": [0.74, 1.11, 0.4, 2.4, 3.8], "optB88-vdW": [0.67, 1.12, 0.3, 2.3, 3.7], "RPBE": [1.04, 1.48, -3.6, -0.9, 1.0], "bonds_at_the_saddle": "Ir–C 2.36 Å", "log10_prefactor": 12.1}, {"step": "CH3CO* → CH2CO* + H*", "times": "2", "rev-vdW-DF2": [0.23, 0.95, 3.2, 4.7, 5.8], "r²SCAN+rVV10": [0.11, 0.88, 3.9, 5.4, 6.4], "optB88-vdW": [0.33, 1.08, 1.8, 3.5, 4.8], "RPBE": [0.49, 1.19, 0.6, 2.6, 4.0], "bonds_at_the_saddle": "C–H 1.48 Å", "log10_prefactor": 13.1}, {"step": "CH2CO* → CHCO* + H*", "times": "2", "rev-vdW-DF2": [-0.23, 0.38, 10.8, 11.3, 11.7], "r²SCAN+rVV10": [-0.17, 0.45, 10.1, 10.7, 11.2], "optB88-vdW": [-0.22, 0.42, 10.3, 10.9, 11.4], "RPBE": [-0.35, 0.26, 12.1, 12.4, 12.6], "bonds_at_the_saddle": "C–H 1.43 Å", "log10_prefactor": 14.7}, {"step": "CHCO* → CO* + CH*", "times": "2", "rev-vdW-DF2": [-1.31, 0.41, 9.4, 10.1, 10.6], "r²SCAN+rVV10": [-1.49, 0.37, 9.9, 10.5, 10.9], "optB88-vdW": [-1.3, 0.44, 9.2, 9.9, 10.4], "RPBE": [-1.37, 0.39, 9.6, 10.3, 10.8], "bonds_at_the_saddle": "C–C 1.66 Å", "log10_prefactor": 13.7}, {"step": "C2H4* → C2H4(g)", "times": "2", "rev-vdW-DF2": [1.39, 1.39, 2.7, 5.1, 6.8], "r²SCAN+rVV10": [1.6, 1.6, 0.4, 3.2, 5.2], "optB88-vdW": [1.35, 1.35, 3.1, 5.5, 7.1], "RPBE": [0.61, 0.61, 11.0, 12.0, 12.7], "log10_prefactor": 17.3}, {"step": "Ir* → Ir(s)", "reaction_energy_eV": {"rev-vdW-DF2": -1.83, "r²SCAN+rVV10": -1.93, "optB88-vdW": -1.73, "RPBE": -1.72}}, {"step": "CO* + O* → CO2*", "times": "2", "rev-vdW-DF2": [0.8, 1.28, -0.9, 1.5, 3.2], "r²SCAN+rVV10": [0.99, 1.42, -2.3, 0.4, 2.2], "optB88-vdW": [0.75, 1.3, -1.0, 1.4, 3.0], "RPBE": [0.36, 1.35, -1.5, 1.0, 2.7], "bonds_at_the_saddle": "O–C 1.76 Å", "log10_prefactor": 12.8}, {"step": "CO2* → CO2(g)", "times": "2", "rev-vdW-DF2": [0.17, 0.17, 12.3, 12.5, 12.6], "r²SCAN+rVV10": [0.26, 0.26, 11.4, 11.7, 11.9], "optB88-vdW": [0.22, 0.22, 11.8, 12.0, 12.2], "RPBE": [-0.1, 0.0, 13.0, 13.1, 13.1], "log10_prefactor": 14.0}, {"step": "H* + O* → OH*", "times": "4", "rev-vdW-DF2": [0.26, 1.18, 1.0, 3.1, 4.6], "r²SCAN+rVV10": [0.29, 1.33, -0.6, 1.8, 3.5], "optB88-vdW": [0.25, 1.21, 0.7, 2.9, 4.4], "RPBE": [0.2, 1.17, 1.1, 3.2, 4.7], "bonds_at_the_saddle": "O–H 1.43 Å", "log10_prefactor": 13.5}, {"step": "2 OH* → H2O* + O*", "times": "2", "rev-vdW-DF2": [-0.49, 0.0, 13.0, 13.1, 13.1], "r²SCAN+rVV10": [-0.47, 0.0, 13.0, 13.1, 13.1], "optB88-vdW": [-0.48, 0.0, 13.0, 13.1, 13.1], "RPBE": [-0.58, 0.0, 13.0, 13.1, 13.1], "bonds_at_the_saddle": "O–H 1.23 Å, H–O 1.20 Å", "log10_prefactor": 13.1}, {"step": "H2O* → H2O(g)", "times": "2", "rev-vdW-DF2": [0.53, 0.53, 10.0, 10.8, 11.3], "r²SCAN+rVV10": [0.7, 0.7, 8.2, 9.3, 10.1], "optB88-vdW": [0.52, 0.52, 10.1, 10.9, 11.4], "RPBE": [0.08, 0.08, 13.0, 13.1, 13.1], "log10_prefactor": 15.5}]}, {"dose": "N2O", "sum": "23/2 N2O(g) + 3 CH* → 3 CO2(g) + 23/2 N2(g) + 3/2 H2O(g) + 4 O*", "steps": [{"step": "N2O(g) → N2O*", "times": "23/2", "rev-vdW-DF2": [-0.56, 0.0, 5.1, 5.0, 5.0], "r²SCAN+rVV10": [-0.74, 0.0, 5.1, 5.0, 5.0], "optB88-vdW": [-0.59, 0.0, 5.1, 5.0, 5.0], "RPBE": [0.26, 0.26, -1.1, -0.5, -0.1]}, {"step": "N2O* → N2* + O*", "times": "23/2", "rev-vdW-DF2": [-2.32, 0.03, 12.9, 12.9, 12.9], "r²SCAN+rVV10": [-2.5, 0.05, 12.7, 12.8, 12.8], "optB88-vdW": [-2.36, 0.02, 13.0, 13.0, 13.1], "RPBE": [-2.34, 0.04, 12.8, 12.9, 12.9], "bonds_at_the_saddle": "N–O 1.50 Å", "log10_prefactor": 13.2}, {"step": "N2* → N2(g)", "times": "23/2", "rev-vdW-DF2": [0.62, 0.62, 9.5, 10.5, 11.2], "r²SCAN+rVV10": [0.77, 0.77, 8.0, 9.3, 10.1], "optB88-vdW": [0.6, 0.6, 9.8, 10.8, 11.4], "RPBE": [0.18, 0.18, 13.0, 13.1, 13.1], "log10_prefactor": 16.0}, {"step": "CH* + O* → HCO*", "times": "3", "rev-vdW-DF2": [0.29, 1.7, -4.9, -1.7, 0.5], "r²SCAN+rVV10": [0.35, 1.84, -6.3, -2.9, -0.5], "optB88-vdW": [0.21, 1.69, -4.7, -1.6, 0.6], "RPBE": [0.12, 1.67, -4.5, -1.4, 0.8], "bonds_at_the_saddle": "C–O 1.88 Å", "log10_prefactor": 13.2}, {"step": "HCO* → CO* + H*", "times": "3", "rev-vdW-DF2": [-1.07, 0.51, 8.8, 9.6, 10.2], "r²SCAN+rVV10": [-1.16, 0.61, 7.7, 8.8, 9.5], "optB88-vdW": [-1.07, 0.5, 8.9, 9.7, 10.3], "RPBE": [-1.24, 0.36, 10.4, 10.9, 11.3], "bonds_at_the_saddle": "C–H 1.18 Å", "log10_prefactor": 14.1}, {"step": "CO* + O* → CO2*", "times": "3", "values": "as above"}, {"step": "CO2* → CO2(g)", "times": "3", "values": "as above"}, {"step": "H* + O* → OH*", "times": "3", "values": "as above"}, {"step": "2 OH* → H2O* + O*", "times": "3/2", "values": "as above"}, {"step": "H2O* → H2O(g)", "times": "3/2", "values": "as above"}]}]}, "competing_reactions": {"fastest_steps_of_each_reactant_and_ligand": {"Ir(C2H4)2(acac)*": [{"step": "Ir(C2H4)2(acac)* + H* → Ir(C2H4)2* + Hacac*", "note": "Its top isn't a converged saddle, but is held where a learned potential's was.", "rev-vdW-DF2": [-0.41, 0.37, 10.7, 11.3, 11.7], "r²SCAN+rVV10": [-0.48, 0.55, 8.8, 9.7, 10.4], "optB88-vdW": [-0.3, 0.38, 10.6, 11.2, 11.6], "RPBE": [-0.61, 0.12, 13.0, 13.1, 13.1], "log10_prefactor": 14.6}, {"step": "Ir(C2H4)2(acac)* → Ir(CH3C(O)CC(CH3)O)(C2H4)2* + H*", "rev-vdW-DF2": [-0.61, 0.67, 8.8, 9.7, 10.4], "r²SCAN+rVV10": [-0.7, 0.67, 8.8, 9.7, 10.4], "optB88-vdW": [-0.52, 0.78, 7.6, 8.8, 9.6], "RPBE": [-0.67, 0.61, 9.4, 10.3, 10.9], "bonds_at_the_saddle": "C–H 1.59 Å", "log10_prefactor": 15.6}, {"step": "Ir(C2H4)2(acac)* → Ir(C2H4)2* + acac*", "values": "as above"}, {"step": "Ir(C2H4)2(acac)* → Ir(C2H4)2(acac)(g)", "rev-vdW-DF2": [2.49, 2.49, -6.1, -1.5, 1.6], "r²SCAN+rVV10": [3.06, 3.06, -12.2, -6.6, -2.6], "optB88-vdW": [2.48, 2.48, -6.0, -1.5, 1.7], "RPBE": [-0.33, 0.0, 13.0, 13.1, 13.1], "log10_prefactor": 20.3}], "N2O*": [{"step": "N2O* → N2* + O*", "values": "as above"}, {"step": "N2O* → N2O(g)", "rev-vdW-DF2": [0.56, 0.56, 10.4, 11.4, 12.1], "r²SCAN+rVV10": [0.74, 0.74, 8.5, 9.8, 10.7], "optB88-vdW": [0.59, 0.59, 10.2, 11.2, 11.9], "RPBE": [-0.26, 0.0, 13.0, 13.1, 13.1], "log10_prefactor": 16.4}, {"step": "N2O* → NO* + N*", "rev-vdW-DF2": [-1.36, 0.31, 9.9, 10.4, 10.8], "r²SCAN+rVV10": [-1.42, 0.38, 9.1, 9.8, 10.3], "optB88-vdW": [-1.24, 0.37, 9.2, 9.9, 10.4], "RPBE": [-1.17, 0.33, 9.7, 10.3, 10.7], "bonds_at_the_saddle": "N–N 1.82 Å", "log10_prefactor": 13.2}], "C2H4*": [{"step": "C2H4* → CH2CH* + H*", "rev-vdW-DF2": [-0.17, 0.28, 10.9, 11.2, 11.4], "r²SCAN+rVV10": [-0.25, 0.2, 11.7, 11.8, 12.0], "optB88-vdW": [-0.08, 0.4, 9.6, 10.1, 10.5], "RPBE": [-0.06, 0.39, 9.7, 10.2, 10.6], "bonds_at_the_saddle": "C–H 1.48 Å", "log10_prefactor": 13.6}, {"step": "C2H4* → C2H4(g)", "values": "as above"}, {"step": "C2H4* + O* → CH2CH* + OH*", "rev-vdW-DF2": [0.09, 1.26, 0.9, 3.0, 4.5], "r²SCAN+rVV10": [0.05, 1.34, 0.1, 2.3, 3.9], "optB88-vdW": [0.17, 1.33, 0.2, 2.4, 4.0], "RPBE": [0.14, 1.34, 0.2, 2.4, 3.9], "bonds_at_the_saddle": "C–H 1.37 Å, H–O 1.24 Å", "log10_prefactor": 14.1}], "acac*": [{"step": "acac* → CH3C(O)CC(CH3)O* + H*", "rev-vdW-DF2": [-0.39, 0.5, 9.4, 10.2, 10.7], "r²SCAN+rVV10": [-0.48, 0.52, 9.2, 10.0, 10.5], "optB88-vdW": [-0.36, 0.51, 9.2, 10.0, 10.6], "RPBE": [-0.46, 0.32, 11.2, 11.7, 12.0], "bonds_at_the_saddle": "C–H 1.48 Å", "log10_prefactor": 14.5}, {"step": "acac* → CH3C(CH)O* + CH3CO*", "values": "as above"}, {"step": "acac* + O* → CH3C(O)CC(CH3)O* + OH*", "rev-vdW-DF2": [-0.13, 0.83, 5.7, 7.0, 8.0], "r²SCAN+rVV10": [-0.19, 0.88, 5.2, 6.6, 7.7], "optB88-vdW": [-0.11, 0.83, 5.6, 7.0, 8.0], "RPBE": [-0.26, 0.64, 7.7, 8.8, 9.5], "bonds_at_the_saddle": "C–H 1.28 Å, H–O 1.40 Å", "log10_prefactor": 14.4}]}, "the_precursor_alone": {"about": "One dose and purge of the precursor on the clean face at 400 °C, in rev-vdW-DF2's simulation.", "gases_given_off_less_taken_up_per_nm2": {"H2(g)": 7.9, "CO(g)": 3.4, "Ir(C2H4)2(acac)(g)": -1.8, "C2H4(g)": 1.7, "C2H2(g)": 1.2, "Hacac(g)": 0.11, "CH2CO(g)": 0.0063}, "left_on_each_nm2": {"C*": 3.2, "CH*": 1.2, "C2*": 0.9, "CHC*": 0.27}, "one_of_its_routes": "Ir(C2H4)2(acac)(g) → Ir(s) + 2 C2H4(g) + 2 CO(g) + 5/2 H2(g) + 2 CH* + C*", "steps": [{"step": "Ir(C2H4)2(acac)(g) → Ir(C2H4)2(acac)*", "values": "as above"}, {"step": "Ir(C2H4)2(acac)* → Ir(CH3C(O)CC(CH3)O)(C2H4)2* + H*", "values": "as above"}, {"step": "Ir(CH3C(O)CC(CH3)O)(C2H4)2* → Ir(C2H4)2* + CH3C(O)CC(CH3)O*", "note": "Its lowest proposed path had no saddle. Any further barrier is the height of a pose on that path over the lowest one.", "rev-vdW-DF2": [-0.29, 0.11, 11.4, 11.6, 11.8], "r²SCAN+rVV10": [-0.39, 0.14, 11.2, 11.4, 11.6], "optB88-vdW": [-0.26, 0.06, 11.9, 12.0, 12.1], "RPBE": [-0.54, 0.1, 11.6, 11.7, 11.9], "log10_prefactor": 12.6}, {"step": "CH3C(O)CC(CH3)O* → CH3C(C)O* + CH3CO*", "rev-vdW-DF2": [-0.19, 0.73, 5.0, 6.3, 7.1], "r²SCAN+rVV10": [-0.17, 0.74, 4.9, 6.2, 7.1], "optB88-vdW": [-0.17, 0.83, 4.0, 5.4, 6.4], "RPBE": [-0.48, 0.88, 3.5, 5.0, 6.0], "bonds_at_the_saddle": "C–C 1.90 Å", "log10_prefactor": 12.7}, {"step": "Ir(C2H4)2* → Ir(C2H4)* + C2H4*", "values": "as above"}, {"step": "CH3C(C)O* → CH3CO* + C*", "rev-vdW-DF2": [-0.16, 0.63, 5.1, 6.3, 7.0], "r²SCAN+rVV10": [-0.36, 0.52, 6.3, 7.2, 7.8], "optB88-vdW": [-0.11, 0.71, 4.3, 5.6, 6.5], "RPBE": [0.12, 0.95, 1.7, 3.4, 4.6], "bonds_at_the_saddle": "C–C 1.96 Å", "log10_prefactor": 11.8}, {"step": "Ir(C2H4)* → Ir* + C2H4*", "values": "as above"}, {"step": "CH3CO* → CH2CO* + H*", "times": "2", "values": "as above"}, {"step": "CH2CO* → CHCO* + H*", "times": "2", "values": "as above"}, {"step": "CHCO* → CO* + CH*", "times": "2", "values": "as above"}, {"step": "C2H4* → C2H4(g)", "times": "2", "values": "as above"}, {"step": "CO* → CO(g)", "times": "2", "rev-vdW-DF2": [2.18, 2.18, -6.5, -2.7, 0.0], "r²SCAN+rVV10": [2.43, 2.43, -9.2, -4.8, -1.8], "optB88-vdW": [2.13, 2.13, -6.0, -2.3, 0.4], "RPBE": [1.8, 1.8, -2.5, 0.7, 2.9], "log10_prefactor": 16.5}, {"step": "2 H* → H2*", "times": "5/2", "rev-vdW-DF2": [0.96, 1.01, 4.0, 6.0, 7.3], "r²SCAN+rVV10": [1.18, 1.19, 2.2, 4.4, 6.0], "optB88-vdW": [0.88, 0.95, 4.7, 6.5, 7.8], "RPBE": [0.77, 0.93, 4.9, 6.7, 7.9], "bonds_at_the_saddle": "H–H 0.76 Å", "log10_prefactor": 14.9}, {"step": "H2* → H2(g)", "times": "5/2", "rev-vdW-DF2": [0.05, 0.05, 11.1, 11.0, 11.0], "r²SCAN+rVV10": [0.06, 0.06, 11.0, 10.9, 10.9], "optB88-vdW": [0.06, 0.06, 11.0, 10.9, 10.9], "RPBE": [-0.02, 0.0, 11.8, 11.6, 11.5], "log10_prefactor": 11.4}, {"step": "Ir* → Ir(s)", "values": "as above"}]}, "by_thermodynamics": {"about": "Each reactant's most favourable overall reaction by itself or with the film, whatever its rate, among the calculated solids and this network's gases, by rev-vdW-DF2's free energy at 300 °C.", "Ir(C2H4)2(acac)": {"reaction": "Ir(C2H4)2(acac)(g) → Ir(s) + 17/4 C(s) + CO2(g) + 15/4 CH4(g)", "electronic energy, and free energy at 200, 300 and 400 °C with each gas at 1 bar, in eV": {"rev-vdW-DF2": [-4.35, -6.82, -7.28, -7.73], "r²SCAN+rVV10": [-4.37, -6.84, -7.31, -7.76], "optB88-vdW": [-4.28, -6.75, -7.21, -7.66], "RPBE": [-4.21, -6.68, -7.14, -7.59]}, "agreement": "The functionals agree on the sign at 300 °C, where they differ by up to 0.17 eV, or 2% of its mean size."}, "N2O": {"reaction": "1/2 Ir(s) + N2O(g) → 1/2 IrO2(s) + N2(g)", "electronic energy, and free energy at 200, 300 and 400 °C with each gas at 1 bar, in eV": {"rev-vdW-DF2": [-1.68, -1.61, -1.59, -1.57], "r²SCAN+rVV10": [-1.9, -1.83, -1.81, -1.79], "optB88-vdW": [-1.89, -1.82, -1.8, -1.78], "RPBE": [-1.3, -1.23, -1.21, -1.19]}, "agreement": "The functionals agree on the sign at 300 °C, where they differ by up to 0.60 eV, or 37% of its mean size."}}, "decomposition_in_the_gas": {"method": "Single points in Gaussian bases in our DFT code, on PBE0-D3(BJ) structures, for the single steps that a search with the learned potential OrbMol-v2 found likeliest. Saddles have transition-state theory's rates, and bonds that break without one a ceiling, from rejoining at every collision. The rates are for 10 Pa of the vapour in 100 Pa of N2, and are forward ones alone, so less is lost where the products rejoin. Surfaces, chains and routes of several steps aren't counted, and can be far faster. Against 5 measured rates of silanes' and aluminium alkyls' eliminations at high pressure, the rates were off by a mean factor of 18.1 in ωB97M-V, 19.8 in PBE0-D3(BJ) and 86.0 in r²SCAN-D4. As free-energy barriers, in ωB97M-V, 8 differences between them of over 0.2 eV (0.68 on average) were 29% off, and 100% had the right sign. So ωB97M-V missed our pass mark (tenfold, with differences under 50% off and 85% right in sign). No transition metal's rate was checked, nor the slowing at low pressure. These rates aren't in the simulation.", "Ir(C2H4)2(acac)": {"no_result": "It isn't given here."}, "N2O": {"fastest_at_400_°C": "N2O → N2 + O", "doubts": ["Some of these results are doubtful; see the notes after them."], "log10 of a ceiling on the calculated channels' forward rate per second at 200, 300 and 400 °C": {"ωB97M-V": [-8.2, -5.2, -3.2], "PBE0-D3(BJ)": [-12.3, -8.5, -5.9], "r²SCAN-D4": [-14.2, -10.2, -7.3], "ωB97M(2)": [-8.5, -5.5, -3.4], "CCSD(T)": [-7.4, -4.6, -2.6]}, "notes_on_the_results": {"doubts": ["The fastest channel, N2O → N2 + O, needs a change of spin, so its real rate may be lower by many powers of ten."]}}}}, "simulated_growth": {"about": "Simulated every 25 °C. Growth is the metal's atoms a nm² in the last cycle, and counts from 0.15. It's unlimited, as in chemical vapour deposition, if it's over 30 or if a dose of the precursor by itself still deposits over a quarter as much after 200 to 1,900 s of it, on the shared steps, which lack any traps or routes that this cycle's add. That deposit may then still be changing, by tenfold or more. What one reactant deposits otherwise is named at about that share, and etching is a net loss of the metal. Such rates assume an endless supply of gas. Self-limited growth needn't be saturated, since the cycle may clear the residues that stop a reactant by itself. A window is where growth is self-limited, the metal's share of the deposit is within 9 at.% of the film's, the precursor doesn't go on depositing with its residues, and no foreign solid is named. One is named only if it's favoured at the end of every dose (in unlimited growth, of the precursor's), among the elements and the incomplete set of compounds, nearly all binary, that were calculated. The face also has to hold over one atom a nm² of each of its foreign elements, even if only in whole ligands, so a solid may be favoured within a window too. Of several, the one that gains most for each of its atoms is named, though another may be more stable. Wherever growth passed those tests as self-limited, up to five cycles were also run with the precursor's dose 100 times as long, and likewise with that of any co-reactant with Al or Zn. The precursor's part of a deposit is its metal, and that co-reactant's is all the rest. Unless that part was then under 4.5 atoms a nm², or under 7.5 times the usual growth, whole runs followed with the dose 10 and 100 times as long, and one that swings gives its mean. A rise from one length to the next is steep if each usual dose's length adds over 0.15 atoms a nm², and over a quarter of the usual growth. Growth doesn't count as self-limited where that part passes 45 atoms a nm² (80 for the precursor on a metal, with a co-reactant of Si or B, or with one of Al or Zn where the precursor alone deposits under 0.15) with or after a steep rise, even if it then levels off. Where the hundredfold dose gave under 45, but over 13.5 and over 22.5 times the usual growth, a dose 1,000 times as long was run too, which counts only if its own rise is steep. All those runs start from the clean face, which a longer dose can poison sooner, so a rise can be missed. The amounts are given up to 400 °C, and not for the further runs. All four functionals put every checked deposition from a halide, a carbonyl or RuO4 too far uphill, by about half of its enthalpy's mean size, so a lack of growth, or etching, may be false even where they agree.", "doubt": "Its outcome depends on steps whose tops weren't found. The precursor's carbon has no sink in the model's main runs, so any that stays shuts the face, and limits the growth by assumption. A lack of deposition by the precursor alone, or a window's upper end, is therefore no sign that it's stable. In the other limit, if its carbon can also become graphite with no barrier, which may be too easy, the precursor alone first goes on depositing at 150 °C in rev-vdW-DF2. Only bare C atoms and chains become graphite, so any other fragments can jam the face, and delay that by over 100 K. IrO3 leaves as fast as its vapour pressure in the model allows at 325 to 400 °C in rev-vdW-DF2; 500 to 625 °C in r²SCAN+rVV10; 325 to 475 °C in optB88-vdW. That rate is an upper bound, and the pressure can be several powers of ten off, so any etching, onset or end of growth there is unsure. Up to 400 °C the film is etched as IrO3 in only some functionals (400 °C in rev-vdW-DF2; 350 to 400 °C in RPBE), so that may be their error. At 350 °C that gas's vapour pressure is about 1e-5 Pa in rev-vdW-DF2, 1e-10 Pa in r²SCAN+rVV10, 1e-6 Pa in optB88-vdW and 1e6 Pa in RPBE.", "rev-vdW-DF2": {"outcomes": {"50 to 125 °C": "no growth of Ir, with solid C favoured", "150 to 225 °C": "self-limited growth, with solid C favoured", "250 to 350 °C": "self-limited growth", "375 °C": "unlimited growth, with solid C favoured", "400 to 650 °C": "etching"}, "°C": [100, 150, 200, 250, 300, 350, 400], "Ir in a cycle": [0.0091, 0.27, 1.6, 2.1, 2.4, 1.9, -0.39], "Ir from the precursor alone, with no sink for its carbon": [0.024, 0, 0, 0, 0.037, 0.18, 0.4], "Ir from the precursor alone, if its residues can form solids, and its carbon graphite, with no barrier": [0.028, 0.17, 2.0, 25, 220, 1400, 6400], "still_changing_in_the_last_cycle": "100 °C", "C left in broken ligands by its first dose": [9.4, 9.5, 10, 11, 9.8, 8.1, 6.7], "at_125_°C_where_the_cycles_give_no_growth": {"left_on_each_nm2": {"O*": 7.9, "CH3C(O)O*": 6.2, "CH*": 0.19}, "most_limiting_step": "CH3C(O)O* → CH2C(O)O* + H*, in the dose and purge of N2O. Its barrier on the bare face is 1.30 eV. Made ten times faster both ways, it raises the growth a few cycles later from 0.014 to 0.059, the most of 34 tried that pile up no residue. Over the last 20 of 200 more cycles the mean growth is 0.092 with that haste, and 0.014 without."}}, "r²SCAN+rVV10": {"outcomes": {"50 to 150 °C": "no growth of Ir, with solid C favoured", "175 to 275 °C": "self-limited growth, with solid C favoured", "300 to 400 °C": "self-limited growth", "425 to 575 °C": "unlimited growth, with solid C favoured", "600 to 650 °C": "etching"}, "°C": [100, 150, 200, 250, 300, 350, 400], "Ir in a cycle": [0.0059, 0.15, 1.2, 1.4, 1.8, 2.1, 2.2], "Ir from the precursor alone, with no sink for its carbon": [0.016, 0, 0, 0, 0.021, 0.11, 0.4], "Ir from the precursor alone, if its residues can form solids, and its carbon graphite, with no barrier": [0.017, 0.031, 0.45, 4.9, 44, 300, 1600], "atoms a nm² in a cycle with longer doses of Ir(C2H4)2(acac)": {"375 °C": {"times as long": [1, 10, 100], "Ir": [2.1, 3.5, 17]}, "400 °C": {"times as long": [1, 10, 100], "Ir": [2.2, 4.9, 31]}}, "C left in broken ligands by its first dose": [11, 11, 11, 9.8, 10, 9.6, 8.7], "at_150_°C_where_the_cycles_give_no_growth": {"left_on_each_nm2": {"O*": 8.0, "CH*": 6.2, "CH3C(O)O*": 1.8}, "most_limiting_step": "C2H2* + O* → CHCHO*, in the dose and purge of N2O. Its barrier on the bare face is 1.61 eV. Made ten times faster both ways, it raises the growth a few cycles later from 0.15 to 0.26, the most of 36 tried that pile up no residue. Over the last 20 of 200 more cycles the mean growth is 0.26 with that haste, and 0.15 without."}}, "optB88-vdW": {"outcomes": {"50 to 150 °C": "no growth of Ir, with solid C favoured", "175 to 225 °C": "self-limited growth, with solid C favoured", "250 to 350 °C": "self-limited growth", "375 to 400 °C": "unlimited growth, with solid C favoured", "425 to 650 °C": "etching"}, "°C": [100, 150, 200, 250, 300, 350, 400], "Ir in a cycle": [0.011, 0.028, 1.2, 2.8, 3.7, 3.6, 2.7], "Ir from the precursor alone, with no sink for its carbon": [0.018, 0, 0, 0.006, 0.094, 0.7, 2.2], "Ir from the precursor alone, if its residues can form solids, and its carbon graphite, with no barrier": [0.018, 0.24, 2.7, 32, 280, 1700, 7500], "atoms a nm² in a cycle with longer doses of Ir(C2H4)2(acac)": {"350 °C": {"times as long": [1, 10, 100], "Ir": [3.6, 6.5, 35]}}, "still_changing_in_the_last_cycle": "100 °C", "earlier_cycles_that_did_grow_where_the_last_doesn't,_if_ten_or_more": {"125 °C": 13, "150 °C": 10}, "C left in broken ligands by its first dose": [9.1, 9.1, 13, 14, 14, 10, 5.5], "at_150_°C_where_the_cycles_give_no_growth": {"left_on_each_nm2": {"O*": 8.1, "CH3C(O)O*": 6.3}, "most_limiting_step": "CH3C(O)O* → CH2C(O)O* + H*, in the dose and purge of N2O. Its barrier on the bare face is 1.42 eV. Made ten times faster both ways, it raises the growth a few cycles later from 0.028 to 0.27, the most of 39 tried that pile up no residue. Over the last 20 of 200 more cycles the mean growth is 0.31 with that haste, and 0.028 without."}}, "RPBE": {"outcomes": {"50 to 325 °C": "no growth of Ir", "350 to 650 °C": "etching"}, "°C": [100, 150, 200, 250, 300, 350, 400], "Ir in a cycle": [0, 0, 0, -0.016, -0.075, -0.27, -0.83], "Ir from the precursor alone, with no sink for its carbon": [0, 0, 0, 0, 0, 0, 0], "Ir from the precursor alone, if its residues can form solids, and its carbon graphite, with no barrier": [0, 0, 0, 0, 0, 0, 0], "C left in broken ligands by its first dose": [0, 0, 0, 0, 0, 0, 0], "at_325_°C_where_the_cycles_give_no_growth": {"left_on_each_nm2": {"O*": 3.9}}}, "rev-vdW-DF2, if every adsorbate crowds every other": {"50 to 225 °C": "no growth of Ir, with solid C favoured", "250 to 300 °C": "no growth of Ir, with solid IrO2 favoured", "325 °C": "etching, with solid IrO2 favoured", "350 °C": "self-limited growth", "375 to 550 °C": "unlimited growth, with solid C favoured", "575 to 650 °C": "etching"}}, "one_simulated_cycle": {"about": "Cycle 3 of rev-vdW-DF2's simulation at 300 °C, on each nm². Only the largest amounts are given.", "doses": [{"dose": "Ir(C2H4)2(acac)", "gases_given_off_less_taken_up": {"H2(g)": 5.4, "CO2(g)": 4.2, "C2H4(g)": 2.5, "Ir(C2H4)2(acac)(g)": -2.4, "H2O(g)": 2.4, "CO(g)": 1.8, "Hacac(g)": 0.21}, "left_after_its_purge": {"CH*": 6.3, "CH3C(C)O*": 0.48, "CHC*": 0.33, "C*": 0.31, "CH2C*": 0.28}}, {"dose": "N2O", "gases_given_off_less_taken_up": {"N2O(g)": -32, "N2(g)": 32, "CO2(g)": 9.5, "H2O(g)": 4.3, "H2(g)": 0.1, "O2(g)": 0.093, "NO(g)": 0.02}, "left_after_its_purge": {"O*": 8.6}}]}, "simulated_window_up_to_400_°C": {"rev-vdW-DF2": "250 to 350 °C", "r²SCAN+rVV10": "300 to 400 °C", "optB88-vdW": "250 to 350 °C", "RPBE": "none", "agreement": "The functionals disagree on whether there is one.", "rev-vdW-DF2, if every adsorbate crowds every other": "350 °C", "rev-vdW-DF2, if the steps whose tops weren't found have no barrier": "250 to 375 °C", "what the precursor's own deposition leaves of each window if its carbon can also become graphite with no barrier": {"rev-vdW-DF2": "none", "r²SCAN+rVV10": "none", "optB88-vdW": "none"}, "caveat": "Within rev-vdW-DF2's window, a long dose of the precursor by itself favours solid C. It might go on decomposing on that solid, which the model can't show, so a real window may end far lower.", "solids_within_a_cycle": "At 300 °C rev-vdW-DF2 favours solid C after Ir(C2H4)2(acac), by 1.06 eV an atom; and IrO2 after N2O, by 0.21 eV an atom. The model keeps such atoms on top, for another dose to remove, so a real film may be less pure, or that solid.", "self-limited growth, without the window's other conditions": {"rev-vdW-DF2": "150 to 350 °C", "r²SCAN+rVV10": "175 to 400 °C", "optB88-vdW": "175 to 350 °C", "RPBE": "none"}}}